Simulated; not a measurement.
{"formula": "CoTi5Se10", "space_group": "P-1", "property": "band gap", "method": {"name": "HSE06, without phonons or spin–orbit coupling", "program": "dft", "known_error": "In our tests on 44 magnetic insulators of 3d metals, HSE06 missed the measured gap, mostly an edge of absorption, by 0.7 eV on average, and was usually too wide."}, "notes": ["HSE06 can open a false gap in a magnetic chalcogenide, pnictide or intermetallic compound of V, Cr, Fe, Co or Ni that is really a metal, or make a real gap far too wide: in one of our tests three times the measured one.", "The remaining notes are on the crystal's structure and ground state.", "Without a U, r²SCAN can turn an insulating sulfide or selenide with moments into a metal, as r²SCAN did GaV₄S₈ in our tests, though most such metals had no gap in HSE06 either.", "r²SCAN can give a metal moments that are too large, or that the real one lacks, and can choose the wrong order."], "structure": {"cell": {"a": 6.191, "b": 7.011, "c": 8.635, "alpha": 106.59, "beta": 110.89, "gamma": 90.13}, "sites": [["Co", "1a", 0, 0, 0], ["Ti", "1e", 0.5, 0.5, 0], ["Ti", "2i", 0.0912, 0.7054, 0.1999], ["Ti", "2i", 0.3109, 0.1012, 0.6011], ["Se", "2i", 0.0181, 0.9443, 0.6984], ["Se", "2i", 0.1866, 0.4483, 0.7006], ["Se", "2i", 0.2182, 0.3501, 0.1048], ["Se", "2i", 0.3816, 0.8522, 0.0966], ["Se", "2i", 0.4132, 0.7482, 0.4986]], "relaxed_in": "r²SCAN", "starting_structure": "a calculated one from the Materials Project"}, "values": {"band_gap_eV": 0.06, "gap_type": null, "least_direct_gap_eV": null}, "ground_state": {"method": "r²SCAN", "program": "dft", "energy_above_hull_meV_per_atom": 2, "band_gap_eV": 0.0, "magnetic_order": "antiferromagnetic"}, "notes_on_the_results": {"notes": ["Whether the gap is direct is left open, since the calculated cell, of 32 atoms, is nearly 10 copies of a smaller one, whose bands it folds together."]}, "run_times": {"this_property": ["HSE06 single point with band energies, 3 runs (32 atoms, 12 k-points, spin-polarised): from 3.0 min (bands at 7 k-points) to 3.8 min (bands at 15 k-points) on 32 vCPUs (AMD EPYC), summing to 10 min.", "PBEsol+U single point, 6 runs (32 atoms, 4 k-points, spin-polarised): 14 to 70 s each on 4 vCPUs, summing to 4.0 min.", "PBEsol+U search for the lowest filling of the orbitals (32 atoms, 4 k-points, spin-polarised, light settings): 16 s on one H100 GPU.", "Together these used 5.6 vCPU-hours and 16 s of an H100."]}}